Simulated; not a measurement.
{"formula": "Bi2Te3", "space_group": "R-3m", "property": "a dopant's or impurity's charge states, levels and formation energy", "of": {"defect": "Sn on Te's site", "site": ["Te", "6c", 0, 0, 0.2137]}, "series": ["Guests on Te's site in Bi2Te3 (R-3m)", "Sn on Te's site in different crystals"], "results": {"r²SCAN+rVV10": {"method": {"name": "r²SCAN+rVV10 supercell at one k-point, searched from several starting structures in PBEsol, corrected for its size, and set against HSE06's band edges, with the energies of the states that are stable or nearly so from a larger supercell of 95 atoms at four k-points", "program": "VASP 6.6.1 for the supercells and the alignment of the band edges, and our DFT code for the host's permittivities, gap in HSE06 and competing phases, with our own scripts for the search, the relaxations and the size correction", "known_error": "As it's run here, against 16 measured levels of s and p elements on a site (12 in Si or Ge), this method was 0.09 eV off on average, or 7% of the gap (34% at worst), where guessing mid-gap is 31% off. That passed our mark. It gave no value for 2 more. For impurities of all sorts it missed our pass mark in Ge, since it lacked over a fifth of the levels and it often mistook the change from one guest to another: 29 levels were 24% of the gap off on average, and mostly too high. The tests of the method as it's run here weren't blind: the calculation, and our rules for which values count, were refined after results on those cases had been seen, though nothing was fitted to them. Formation energies were checked only for 8 interstitial 3d metals in Si, and were 0.43 eV (16%) from measured ones on average, and mostly too low.", "formation_energies": "They are VASP's, all shifted by under 0.01 eV, which is our DFT code's difference from it on single points at a charge of −1, each with its own elements. That is because VASP's PAW files here are lighter."}, "values": {"host_band_gap_in_HSE06_eV": 0.84, "stable_charges": [0, -1, -2], "further_charges_may_be_stable": true, "transition_levels": [{"charges": "0/-1", "above_valence_band_eV": 0.37, "below_conduction_band_eV": 0.47}, {"charges": "-1/-2", "above_valence_band_eV": 0.52, "below_conduction_band_eV": 0.33}], "formation_energy_with_fermi_level_at_valence_band_top_eV": {"0": 1.18, "-1": 1.55, "-2": 2.06}, "formation_energy_with_fermi_level_in_mid_gap_eV": 1.13, "growth_for_these_energies": {"favours_the_defect": "most", "chemical_potentials_from_elements_at_0_K_eV": {"Te": -0.45}, "in_equilibrium_with": ["solid Bi₈Te₇ from the Materials Project", "solid Bi₂Sn₂Te₅ from OQMD"]}, "unpaired_electrons": {"0": 0, "-1": 1, "-2": 0}}, "bader_charges": {"method": "Bader's partition of r²SCAN+rVV10's density in our DFT code, on VASP's structures and spins, in units of e. They are usually much smaller than formal charges.", "by_the_cell's_charge": {"+4": {"guest": 0.63, "atom_that_it_replaces": -0.42, "nearest_neighbours": [{"element": "Bi", "count": 1, "mean_charge": 0.72, "in_the_perfect_crystal": 0.74}, {"element": "Te", "count": 3, "mean_charge": -0.44, "in_the_perfect_crystal": -0.42}]}, "+2": {"guest": 0.49, "atom_that_it_replaces": -0.42, "nearest_neighbours": [{"element": "Bi", "count": 1, "mean_charge": 0.46, "in_the_perfect_crystal": 0.74}, {"element": "Te", "count": 3, "mean_charge": -0.44, "in_the_perfect_crystal": -0.42}]}, "0": {"guest": 0.24, "atom_that_it_replaces": -0.42, "nearest_neighbours": [{"element": "Bi", "count": 3, "mean_charge": 0.5, "in_the_perfect_crystal": 0.74}, {"element": "Te", "count": 3, "mean_charge": -0.43, "in_the_perfect_crystal": -0.42}]}, "−1": {"guest": 0.18, "atom_that_it_replaces": -0.42, "nearest_neighbours": [{"element": "Bi", "count": 3, "mean_charge": 0.45, "in_the_perfect_crystal": 0.74}, {"element": "Te", "count": 3, "mean_charge": -0.46, "in_the_perfect_crystal": -0.42}]}, "−2": {"guest": 0.11, "atom_that_it_replaces": -0.42, "nearest_neighbours": [{"element": "Bi", "count": 3, "mean_charge": 0.4, "in_the_perfect_crystal": 0.74}, {"element": "Te", "count": 3, "mean_charge": -0.48, "in_the_perfect_crystal": -0.42}]}}}, "second_code": {"method": "Our DFT code repeated the stable states in r²SCAN+rVV10 as single points on VASP's structures and spins, with its own PAW files and its own energies of the elements. It then searched each for a lower electronic state, with the spin free and the atoms held. The structures, the band edges, any change in a larger supercell and any hydrogen-like estimate are taken from the first calculation, so those aren't checked.", "levels_above_valence_band": {"(0/−1)": {"VASP_eV": 0.37, "dft_eV": 0.39, "difference_as_percent_of_the_gap": 2.6}, "(−1/−2)": {"VASP_eV": 0.52, "dft_eV": 0.52, "difference_as_percent_of_the_gap": 0.8}}, "formation_energy_from_the_elements_in_mid_gap": {"VASP_eV": 1.46, "dft_eV": 1.45, "difference_as_percent": -0.3}, "search_by_charge": {"+4": "It found no state more than 0.05 eV lower.", "+2": "It found no state more than 0.05 eV lower.", "0": "It found no state more than 0.05 eV lower.", "−1": "It found no state more than 0.05 eV lower.", "−2": "It found no state more than 0.05 eV lower."}}}, "HSE06": {"method": {"name": "HSE06 supercell at one k-point, with the atoms relaxed from where r²SCAN+rVV10 left them after a search in PBEsol, and corrected for its size, with r²SCAN+rVV10's changes of energy in a larger supercell of 95 atoms at four k-points", "program": "Our DFT code, after the semilocal runs in VASP 6.6.1, with our own scripts for the search, the relaxations and the size correction", "known_error": "As it's run here, against 18 measured levels of s and p elements on a site (13 in Si or Ge), this method was 0.08 eV off on average, or 9% of the gap (36% at worst), and mostly too high, where guessing mid-gap is 32% off. That passed our mark. For impurities of all sorts it missed our pass mark in Ge, since it lacked over a fifth of the levels and it often mistook the change from one guest to another: 30 levels were 24% of the gap off on average, and mostly too high. The tests of the method as it's run here weren't blind: the calculation, and our rules for which values count, were refined after results on those cases had been seen, though nothing was fitted to them."}, "values": {"host_band_gap_eV": 0.86, "stable_charges": [4, 0, -1, -2], "further_charges_may_be_stable": true, "transition_levels": [{"charges": "+4/0", "above_valence_band_eV": 0.3, "below_conduction_band_eV": 0.57}, {"charges": "0/-1", "above_valence_band_eV": 0.49, "below_conduction_band_eV": 0.37}, {"charges": "-1/-2", "above_valence_band_eV": 0.49, "below_conduction_band_eV": 0.37}], "capture_of_a_carrier": {"check_of_the_relaxation_energy": {"method": "r²SCAN+rVV10 in VASP, on its own structures, corrected for each cell's size", "in_the_first_supercell_at_one_k_point_eV": 0.27, "in_95_atoms_with_four_k_points_eV": 0.08, "note": "If the defect's level is nearly degenerate, those four can hide a real Jahn–Teller distortion, and that cell's value may itself be too low."}, "doubt": "In r²SCAN+rVV10 a larger supercell with four k-points makes the relaxation energy 70% lower. If the defect's level is nearly degenerate, those four can hide a real Jahn–Teller distortion, and that cell's value may itself be too low. Neither cell's value is known to be right. This capture's own is the first cell's, so it and the distance, Huang–Rhys factor, barrier and emission that go with it can't be trusted. The zero-phonon line doesn't depend on it.", "charge_before": -1, "captures": "hole", "zero_phonon_line_eV": 0.49, "relaxation_energy_eV": 0.42, "mean_phonon_energy_meV": 6, "huang_rhys_factor": null, "classical_barrier_to_nonradiative_capture_eV": null, "emission_peak_if_radiative_eV": null, "emission_width_at_300_K_eV": null}}}, "DD-RSH-CAM": {"method": {"name": "DD-RSH-CAM supercell at one k-point, with the atoms relaxed from where r²SCAN+rVV10 left them after a search in PBEsol, and corrected for its size, with r²SCAN+rVV10's changes of energy in a larger supercell of 95 atoms at four k-points", "program": "Our DFT code, after the semilocal runs in VASP 6.6.1, with our own scripts for the search, the relaxations and the size correction", "known_error": "As it's run here, against 16 measured levels of s and p elements on a site (13 in Si or Ge), this method was 0.10 eV off on average, or 10% of the gap (42% at worst), and mostly too high, where guessing mid-gap is 31% off. That passed our mark. It gave no value for 2 more. For impurities of all sorts it missed our pass mark in Ge, since it lacked over a fifth of the levels and it often mistook the change from one guest to another: 30 levels were 23% of the gap off on average, and mostly too high. The tests of the method as it's run here weren't blind: the calculation, and our rules for which values count, were refined after results on those cases had been seen, though nothing was fitted to them."}, "values": {"host_band_gap_eV": 0.7, "stable_charges": [0, -1, -2], "further_charges_may_be_stable": true, "transition_levels": [{"charges": "0/-1", "above_valence_band_eV": null, "below_conduction_band_eV": null}, {"charges": "-1/-2", "above_valence_band_eV": null, "below_conduction_band_eV": null}]}}}, "formation_energy_from_the_elements_in_mid_gap": {"about": "The guest comes from its element at 0 K, and any atom that it replaces returns to its own, so no compound limits their chemical potentials. The Fermi level is in the middle of HSE06's gap, and each method has its own lowest charge there. The elements have r²SCAN's structures and magnetic orders in each method, but for weak moments and moves worth under 0.05 eV, and any change that r²SCAN found in a larger supercell is added in each. Unless it's noted otherwise, the r²SCAN and rev-vdW-DF2 values are VASP's, shifted by our DFT code's difference from it on single points in r²SCAN. The HSE06 value comes from the same code and supercells as its levels, with no dispersion forces. The rev-vdW-DF2 value comes from single points in VASP on r²SCAN's structures and spins, at each charge within 0.5 eV of the lowest in r²SCAN. HSE06's and rev-vdW-DF2's formation energies haven't been checked against measurements. The charge in mid-gap is −1 in r²SCAN+rVV10, 0 in HSE06, −1 in rev-vdW-DF2.", "r²SCAN+rVV10": {"program": "VASP, shifted towards our DFT code", "charge": -1, "energy_eV": 1.45}, "HSE06": {"program": "our DFT code", "charge": 0, "energy_eV": 1.4, "by_charge_with_fermi_level_at_valence_band_top_eV": {"+4": 0.22, "0": 1.4, "−1": 1.89, "−2": 2.39}}, "rev-vdW-DF2": {"program": "VASP, shifted towards our DFT code", "charge": -1, "energy_eV": 1.18}, "agreement": {"on_the_sign": "they agree", "spread_eV": 0.27, "spread_as_percent_of_the_mean_size": 20}}, "explaining_quantities": {"about": "These are for the first supercell, and the charges that came out stable, except those whose energy is only an estimate. Each functional relaxes from the last one's structure, and stops once it's predicted to gain under 8 meV more (16 in r²SCAN, after its first step), so distances may be a few hundredths of an Å off its own minimum, or still the last one's. One k-point can split bonds that should be equal, by as much as 6% for a soft centre in a narrow gap, and so a splitting of that size doesn't show a real distortion. A guest's move off its site may be false too. Orbitals are Kohn–Sham ones at the supercell's one k-point, which misses the band edges, and count from that functional's own valence-band top with no correction for the cell's charge, so they aren't transition levels. The nearest atoms needn't all be bonded.", "host_band_edges_on_r²SCAN+rVV10's_structure_with_the_mean_potentials_aligned": {"r²SCAN+rVV10": {"valence_band_top_eV": 0.0, "conduction_band_bottom_eV": 0.66}, "HSE06": {"valence_band_top_eV": -0.18, "conduction_band_bottom_eV": 0.66}}, "host_static_permittivity_in_r²SCAN_principal_values": [23.5, 102.9, 102.9], "r²SCAN+rVV10": {"moments_and_shares": "within VASP's atomic spheres", "nearest_atoms_of_the_replaced_atom_Å": {"Bi": [3.05, 3.08, 3.11], "Te": [3.75, 3.81]}, "by_charge": {"+4": {"is_settled": false, "nearest_atoms_Å": {"Te": [2.84, 2.93, 2.97], "Bi": [3.43, 3.52]}, "guest_off_its_site_Å": 1.88, "largest_move_of_a_host_atom_Å": 0.4, "the_cell's_moment_μB": 0, "highest_filled_orbital": {"eV": -0.35, "percent_on_the_guest": 0}, "lowest_empty_orbital": {"eV": 0.61, "percent_on_the_guest": 8}}, "+2": {"is_settled": false, "nearest_atoms_Å": {"Te": [2.94, 3.02, 3.22], "Bi": [3.38, 3.98]}, "guest_off_its_site_Å": 1.03, "largest_move_of_a_host_atom_Å": 0.26, "the_cell's_moment_μB": 0, "highest_filled_orbital": {"eV": -0.08, "percent_on_the_guest": 14}, "lowest_empty_orbital": {"eV": 0.49, "percent_on_the_guest": 12}}, "0": {"no_atom_moved_in_this_functional": true, "nearest_atoms_Å": {"Te": [3.0, 3.42, 3.5], "Bi": [3.09, 3.19]}, "guest_off_its_site_Å": 0.54, "largest_move_of_a_host_atom_Å": 0.42, "the_cell's_moment_μB": 0, "highest_filled_orbital": {"eV": -0.16, "percent_on_the_guest": 15}, "lowest_empty_orbital": {"eV": 0.62, "percent_on_the_guest": 11}}, "-1": {"no_atom_moved_in_this_functional": true, "nearest_atoms_Å": {"Bi": [3.08, 3.15, 3.17], "Te": [3.36, 3.4, 3.51]}, "guest_off_its_site_Å": 0.46, "the_cell's_moment_μB": 1, "highest_filled_orbital": {"eV": 0.08, "percent_on_the_guest": 16}, "lowest_empty_orbital": {"eV": 0.35, "percent_on_the_guest": 17}}, "-2": {"no_atom_moved_in_this_functional": true, "nearest_atoms_Å": {"Bi": [3.05, 3.1, 3.1], "Te": [3.38, 3.46, 3.52]}, "guest_off_its_site_Å": 0.45, "the_cell's_moment_μB": 0, "highest_filled_orbital": {"eV": 0.15, "percent_on_the_guest": 18}, "lowest_empty_orbital": {"eV": 1.17, "percent_on_the_guest": 0}}}}, "HSE06": {"moments_and_shares": "Hirshfeld's and Voronoi's, in our DFT code", "nearest_atoms_of_the_replaced_atom_Å": {"Bi": [3.05, 3.07, 3.09]}, "by_charge": {"+4": {"nearest_atoms_Å": {"Te": [2.84, 2.92, 2.95], "Bi": [3.46, 3.53]}, "guest_off_its_site_Å": 1.92, "largest_move_of_a_host_atom_Å": 0.37, "the_cell's_moment_μB": 0, "highest_filled_orbital": {"eV": -0.33, "percent_on_the_guest": 0}, "lowest_empty_orbital": {"eV": 0.99, "percent_on_the_guest": 8}}, "0": {"nearest_atoms_Å": {"Te": [2.98, 3.47, 3.54], "Bi": [3.08, 3.17, 3.58]}, "guest_off_its_site_Å": 0.54, "largest_move_of_a_host_atom_Å": 0.47, "the_cell's_moment_μB": 0, "highest_filled_orbital": {"percent_on_the_guest": 18}, "lowest_empty_orbital": {"eV": 0.99, "percent_on_the_guest": 11}}, "-1": {"nearest_atoms_Å": {"Bi": [3.07, 3.13, 3.16], "Te": [3.39, 3.46, 3.55]}, "guest_off_its_site_Å": 0.45, "the_cell's_moment_μB": 1, "moment_on_the_guest_μB": 0.19, "highest_filled_orbital": {"eV": 0.14, "percent_on_the_guest": 15}, "lowest_empty_orbital": {"eV": 0.61, "percent_on_the_guest": 17}}, "-2": {"nearest_atoms_Å": {"Bi": [3.05, 3.09, 3.1], "Te": [3.43, 3.51]}, "guest_off_its_site_Å": 0.45, "largest_move_of_a_host_atom_Å": 0.3, "the_cell's_moment_μB": 0, "highest_filled_orbital": {"eV": 0.18, "percent_on_the_guest": 18}, "lowest_empty_orbital": {"eV": 1.45, "percent_on_the_guest": 1}}}}, "DD-RSH-CAM": {"moments_and_shares": "Hirshfeld's and Voronoi's, in our DFT code", "nearest_atoms_of_the_replaced_atom_Å": {"Bi": [3.05, 3.08, 3.11], "Te": [3.75, 3.81]}, "by_charge": {"+4": {"is_settled": false, "nearest_atoms_Å": {"Te": [2.85, 2.94, 2.97], "Bi": [3.44, 3.52]}, "guest_off_its_site_Å": 1.88, "largest_move_of_a_host_atom_Å": 0.41, "the_cell's_moment_μB": 0, "highest_filled_orbital": {"eV": -0.36, "percent_on_the_guest": 0}, "lowest_empty_orbital": {"eV": 0.75, "percent_on_the_guest": 8}}, "+3": {"is_settled": false, "nearest_atoms_Å": {"Te": [2.94, 2.98, 3.06], "Bi": [3.68, 4.14]}, "guest_off_its_site_Å": 1.17, "largest_move_of_a_host_atom_Å": 0.26, "the_cell's_moment_μB": 1, "moment_on_the_guest_μB": 0.13, "highest_filled_orbital": {"eV": -0.07, "percent_on_the_guest": 11}, "lowest_empty_orbital": {"eV": 0.27, "percent_on_the_guest": 12}}, "+2": {"is_settled": false, "nearest_atoms_Å": {"Te": [2.94, 3.02, 3.22], "Bi": [3.39, 4.0]}, "guest_off_its_site_Å": 1.04, "largest_move_of_a_host_atom_Å": 0.26, "the_cell's_moment_μB": 0, "highest_filled_orbital": {"eV": -0.1, "percent_on_the_guest": 14}, "lowest_empty_orbital": {"eV": 0.63, "percent_on_the_guest": 14}}, "0": {"is_settled": false, "nearest_atoms_Å": {"Te": [2.98, 3.43, 3.5], "Bi": [3.09, 3.19]}, "guest_off_its_site_Å": 0.54, "largest_move_of_a_host_atom_Å": 0.44, "the_cell's_moment_μB": 0, "highest_filled_orbital": {"eV": -0.18, "percent_on_the_guest": 16}, "lowest_empty_orbital": {"eV": 0.78, "percent_on_the_guest": 11}}, "-1": {"is_settled": false, "no_atom_moved_in_this_functional": true, "nearest_atoms_Å": {"Bi": [3.08, 3.15, 3.17], "Te": [3.36, 3.4, 3.51]}, "guest_off_its_site_Å": 0.46, "the_cell's_moment_μB": 1, "moment_on_the_guest_μB": 0.18, "highest_filled_orbital": {"eV": 0.09, "percent_on_the_guest": 15}, "lowest_empty_orbital": {"eV": 0.45, "percent_on_the_guest": 16}}, "-2": {"is_settled": false, "no_atom_moved_in_this_functional": true, "nearest_atoms_Å": {"Bi": [3.05, 3.1, 3.1], "Te": [3.38, 3.46, 3.52]}, "guest_off_its_site_Å": 0.45, "the_cell's_moment_μB": 0, "highest_filled_orbital": {"eV": 0.13, "percent_on_the_guest": 17}, "lowest_empty_orbital": {"eV": 1.27, "percent_on_the_guest": 1}}}}}, "structure": {"host": {"relaxed_in": "r²SCAN+rVV10", "relaxed_by": "our DFT code", "cell": {"a": 4.395, "c": 31.38}, "sites": [["Bi", "6c", 0, 0, 0.3984], ["Te", "3a", 0, 0, 0], ["Te", "6c", 0, 0, 0.2137]], "starting_structure": "a measured one from the Crystallography Open Database"}, "defect_in_r²SCAN+rVV10": {"supercell_vectors_Å": [[-10.987, 3.806, 0.0], [-2.197, 6.344, -10.46], [-2.197, -8.881, -10.46]], "the_16_nearest_atoms_from_the_guest_by_charge_Å": {"+4, not settled": [["Te", 0.58, 0.29, -2.76], ["Te", 0.65, 2.83, 0.44], ["Te", 2.77, -0.94, 0.51], ["Bi", -1.55, 1.85, 2.44], ["Bi", 0.74, -2.38, 2.48], ["Bi", 2.89, 1.57, 2.28], ["Te", 0.62, 0.33, 4.33], ["Te", -3.86, 0.3, -2.34], ["Te", -1.69, -3.51, -2.31], ["Te", 0.55, -4.67, 0.47], ["Te", -3.75, 2.87, 0.56], ["Bi", -1.78, 1.7, -4.14], ["Bi", 0.47, -2.46, -4.17], ["Te", -1.61, 4.09, -2.31], ["Te", 2.71, -3.54, -2.38], ["Bi", -4.05, -2.37, 2.29]], "+2, not settled": [["Te", 0.17, -2.4, -1.7], ["Te", -2.06, 1.26, -1.83], ["Te", 2.32, 1.26, -1.84], ["Bi", -1.91, -1.2, 2.52], ["Bi", 0.14, 2.72, 2.91], ["Bi", 2.48, -1.4, 2.89], ["Bi", -2.04, -1.21, -3.53], ["Te", -4.23, 0.06, 0.96], ["Te", -2.0, -3.77, 0.99], ["Bi", 0.15, 2.56, -3.64], ["Te", -1.97, 3.87, 1.03], ["Bi", 2.42, -1.19, -3.66], ["Te", 2.4, -3.76, 1.01], ["Te", 2.38, 3.84, 1.04], ["Te", 4.54, 0.04, 1.05], ["Te", -4.23, -2.57, -1.84]], "0": [["Te", -0.01, -2.21, -2.04], ["Bi", 2.08, -1.19, 1.95], ["Bi", -2.14, -1.14, 2.08], ["Te", 2.16, 1.32, -2.31], ["Te", -2.26, 1.38, -2.28], ["Bi", -0.08, 2.76, 2.26], ["Te", -2.2, -3.68, 0.53], ["Te", 2.24, -3.73, 0.47], ["Te", 4.41, 0.14, 0.5], ["Te", -4.42, 0.13, 0.5], ["Te", 2.19, 3.95, 0.52], ["Te", -2.22, 3.95, 0.51], ["Bi", -2.18, -1.1, -3.89], ["Bi", 2.25, -1.12, -4.05], ["Bi", -0.02, 2.63, -4.1], ["Te", 0.01, -2.44, 4.31]], "-1": [["Bi", 2.06, -1.21, 1.94], ["Bi", -2.13, -1.16, 2.01], ["Bi", -0.1, 2.46, 2.01], ["Te", -0.01, -2.45, -2.31], ["Te", 2.11, 1.24, -2.36], ["Te", -2.25, 1.25, -2.38], ["Te", -2.19, -3.72, 0.43], ["Te", 2.22, -3.76, 0.41], ["Te", 4.39, 0.09, 0.43], ["Te", -4.41, 0.08, 0.42], ["Te", 2.16, 3.87, 0.46], ["Te", -2.24, 3.88, 0.43], ["Bi", -2.2, -1.29, -4.12], ["Bi", -0.06, 2.54, -4.14], ["Bi", 2.23, -1.2, -4.16], ["Te", -0.01, -2.5, 4.24]], "-2": [["Bi", -0.06, 2.32, 1.98], ["Bi", 2.07, -1.18, 1.98], ["Bi", -2.07, -1.17, 2.0], ["Te", 2.12, 1.2, -2.33], ["Te", -2.22, 1.21, -2.37], ["Te", 0.03, -2.58, -2.4], ["Te", -2.16, -3.76, 0.42], ["Te", -4.37, 0.06, 0.42], ["Te", 2.24, -3.76, 0.42], ["Te", 2.19, 3.83, 0.46], ["Te", 4.42, 0.06, 0.44], ["Te", -2.2, 3.84, 0.44], ["Bi", -0.03, 2.49, -4.13], ["Bi", -2.18, -1.36, -4.17], ["Bi", 2.26, -1.23, -4.18], ["Te", 0.02, -2.53, 4.24]]}}}, "notes": {"on all the methods": ["Charges from +4 to −2 were calculated, in a supercell of 50 atoms whose images lie 11.6 Å apart. There, at one mean-value k-point, away from Γ, VASP relaxed 151 defect structures with PBEsol, and then, with r²SCAN+rVV10, the best at each charge that the defect held. A relaxation stops, often at its first step in the second functional, once it is predicted to gain under 4 meV more in the first or 8 meV in the second (16 after its first step), and that gain is counted. One that runs out of steps may have up to 50 meV left. The size correction (after Kumagai and Oba) uses a static permittivity of 23 to 103 by axis. Of the structures in PBEsol, 52 began from random distortions on the reported site, at charges of +4, +3, +2, +1, 0, −1 and −2, and five of these came to no usable end. Where PBEsol left other forms near the best there, the lowest few were relaxed in r²SCAN+rVV10 too. Last, 13 in PBEsol began from the best structure of a nearby charge. That stage, with its finds carried to nearby charges, lowered the first supercell's own state by 0.11 eV at +3. Since the first supercell's size can decide between close structures, two more of them, at a charge of 0, were relaxed in r²SCAN+rVV10 in a larger one too. No clearly lower state came of that. Each of two sites of Te had its own search through the charges. The numbers here are for the site Te2, on which the defect costs least in r²SCAN+rVV10, to within 0.05 eV, at a charge of 0.", "The levels on the other site are only for information, and are from r²SCAN+rVV10's energies in the first supercell, counted from HSE06's valence-band top. On Te1 it costs 0.32 eV more in mid-gap, and has (+4/−2) unsettled at 0.21 eV. So a lower state on another site may have been missed.", "No charge more positive than +4 was calculated, though it may reach one, so a level may be missing, and the formation energy too high.", "Only the nearest neighbours are listed, so longer bonds may be left out.", "An element's sites are numbered in the order in which the structure lists them.", "Every value leaves out spin–orbit coupling, which in r²SCAN+rVV10 narrows the host's gap by 0.60 eV (88%).", "The host was relaxed with its symmetry kept. On a coarser k-mesh that both codes took, VASP's gap with the supercell's PAW files differs from our DFT code's in HSE06 by −0.060 eV (−7.1%), and in DD-RSH-CAM by −0.023 eV (−3.4%). The conduction-band bottom is set by our DFT code's gap, so depths below it from VASP's cells would change by as much against VASP's own.", "DD-RSH-CAM's share of exact exchange comes from the electronic permittivity in r²SCAN, and wasn't made self-consistent. Fitted to the screening in the random-phase approximation on r²SCAN's bands, its inverse range is 1.16 Å⁻¹.", "Spin–orbit coupling closes the host's gap in r²SCAN, or nearly does, and may invert its bands, so that gap's change may understate how far the edges move.", "The search can still miss a lower structure. In 91 settled defects of a random sample, twelve further random starting structures at each charge that they held lowered the least energy at some Fermi level by over 0.1 eV in 11, in r²SCAN's first supercell. The median of those falls was 0.4 eV (17% of the gap), and the largest 1.9 eV. Counting unstable charges too, 27 of 424 states fell by over 0.1 eV. This record's values include no such further random structures.", "At a charge of +3, the stage with random starts replaced the search's earlier state, for a gain of under 0.5 eV. That earlier state didn't go on to any larger supercell or hybrid, where it could be the lower. ", "To scale any error here, 0.1 eV is 12% of this crystal's gap in HSE06. The tests and other runs of ours that the methods' notes cite mostly used earlier builds of the programs."], "on r²SCAN+rVV10": ["Aligned by the mean electrostatic potential, HSE06's valence-band top lies 0.18 eV below r²SCAN+rVV10's, and its conduction-band bottom level with r²SCAN+rVV10's, whose gap is 0.66 eV with the supercell's settings. Unless it is said below, a deep level stays put while those edges move, so its depth changes by that edge's shift.", "With r²SCAN+rVV10, VASP also relaxed the states that are stable or nearly so in a larger supercell, of 95 atoms whose images lie 15.2 Å apart, and corrected them likewise. That changed their energies by +0.11 eV at +4, −0.05 eV at +3, +0.09 eV at +2, +0.06 eV at +1, +0.18 eV at 0, +0.04 eV at −1 and +0.10 eV at −2. In that cell they and the perfect crystal were last relaxed with four k-points in place of one, which by itself changed their energies by up to 0.18 eV, except that a state with a trapped or a widely spread carrier kept one, and takes that change from a state without it. The results include those changes, while the structures and the relaxation that follows a capture are the first cell's. Any other charge takes the change of the nearest one that was repeated. Counting from the valence-band top, the first cell alone gave (+4/+2) at 0.21 eV; (+2/0) at 0.21 eV; (0/−2) at 0.49 eV. Not all of that is settled. A still larger cell might move (0/−1) and the formation energy by up to as much again, either way.", "At a charge of −2, it has 3 Bi at 3.05 to 3.10 Å and 3 Te at 3.38 to 3.52 Å, where Te had 3 Bi at 3.06 Å, and lies 0.4 Å off the site. At a charge of −1, with one unpaired electron and 45% of the atoms' spin on one Bi and one Sn, it has 3 Bi at 3.08 to 3.17 Å and 3 Te at 3.36 to 3.51 Å, where Te had 3 Bi at 3.06 Å, and lies 0.5 Å off the site. At a charge of +2, it has 3 Te at 2.94 to 3.22 Å and 1 Bi at 3.38 Å, where Te had 3 Bi at 3.06 Å (of which 2 Bi are now 3.98 to 4.06 Å away), and lies 1.0 Å off the site. At a charge of +4, it has 3 Te at 2.84 to 2.97 Å and 1 Bi at 3.43 Å, where Te had 3 Bi at 3.06 Å (of which 2 Bi are now 3.52 to 5.22 Å away), and lies 1.9 Å off the site.", "The following capture's numbers are only for information, and aren't settled, since the energy of one of its two charges isn't. At a charge of +1 the defect can capture a hole from the valence-band top, which frees 0.46 eV. The atoms then move, by 7.3 amu^½ Å in mass-weighted distance, and give 0.34 eV to phonons, so the emission peaks at 0.12 eV. Of that relaxation, 0.05 eV is the correction for the cell's size, mostly for the ions' polarisation beyond it. The motion and its forces are only those within the cell. By the forces that set off that motion, the phonons' mean energy is 7 meV, and so the Huang–Rhys factor is 48. That makes the band 0.12 eV wide at half its height in the cold, and 0.31 eV at 300 K. The two states' parabolas cross 0.01 eV up, which is the classical barrier to capture without light. Any error in HSE06's gap passes into these energies. This capture is at the level (+2/+1), 0.46 eV above the valence-band top and 0.38 eV below the conduction-band bottom. That isn't among the levels above, since the state at a charge of +1 misses being stable by 0.20 eV where it comes nearest. In that state, with one unpaired electron and 45% of the atoms' spin on one Bi and one Sn, it has 3 Te at 2.97 to 3.32 Å and 2 Bi at 3.26 to 3.41 Å, where Te had 3 Bi at 3.06 Å (of which 1 Bi is now 3.92 Å away), and lies 0.8 Å off the site.", "The charge +1 misses being stable by 0.20 eV. But its hole is taken to move with the valence-band top from r²SCAN to HSE06, which adds 0.18 eV, while those at +2 aren't, in much the same structure. So it may be stable, and its energy and levels aren't settled. Whether a charge more positive than 0 is stable isn't known, since that turns on an energy that this method can't give.", "These numbers aren't settled, and are only for information. With the Fermi level at the valence-band top, the formation energy came out at 0.26 eV at a charge of +4, 0.55 eV at +3, 0.66 eV at +2 and 1.12 eV at +1. Counted from the valence-band top, the runs put the level (+4/+2) at 0.20 eV and the level (+2/0) at 0.26 eV.", "The charge −1 is stable by only 0.07 eV, which is within this method's error, so it may not be stable at all.", "The chemical potentials rest on energies at 0 K in r²SCAN+rVV10, by our DFT code, of the elements, the host and any competing phases, each relaxed within its symmetry and searched for lower magnetic states in small cells. Those phases were picked from lists of known and predicted crystals by earlier calculations and learned potentials' estimates, so one may have been missed. Unmeasured cells that seem to be only the host with a little of the guest weren't counted.", "The potentials depend on a compound of which our lists have no measured structure. If it isn't really so stable, the defect would usually cost less."], "on HSE06": ["Our DFT code then relaxed the perfect cell and seven of the defect's structures in HSE06, on the same lattice but without dispersion forces. The perfect cell's atoms moved by up to 0.03 Å, which gained 0.03 eV, and the defect's structures were given the same moves beforehand. The valence-band top and the gap of 0.86 eV are HSE06's by our DFT code for the crystal's own cell, whose atoms were relaxed likewise, but on a k-mesh and with its symmetry kept. That widened the gap by 0.02 eV.", "At each structure's end our DFT code searched for a lower electronic state, with the net spin free. The atoms were held in that search, so it can miss a state that is lower only once they have moved. For the states that count it found none more than 0.03 eV lower.", "With r²SCAN+rVV10, VASP also relaxed the states that are stable or nearly so in a larger supercell, of 95 atoms whose images lie 15.2 Å apart, and corrected them likewise. That changed their energies by +0.11 eV at +4, −0.05 eV at +3, +0.09 eV at +2, +0.06 eV at +1, +0.18 eV at 0, +0.04 eV at −1 and +0.10 eV at −2. In that cell they and the perfect crystal were last relaxed with four k-points in place of one, which by itself changed their energies by up to 0.18 eV, except that a state with a trapped or a widely spread carrier kept one, and takes that change from a state without it. HSE06 wasn't run in that cell, and its energies at those charges are given the same changes. A still larger cell might move a level by up to as much again, either way. Any other charge takes the change of the nearest one that was repeated.", "As the Fermi level rises through the gap, the defect's charge goes from +4 to 0, then −1, then −2. (+4/0) lies 0.30 eV above the valence-band top and 0.57 eV below the conduction-band bottom. It takes more than one electron at once, but there the charge +3 lies 0.02 eV higher, +2 lies 0.01 eV higher and +1 lies 0.08 eV higher, so near that a negative U isn't shown. (0/−1) lies 0.49 eV above the valence-band top and 0.37 eV below the conduction-band bottom. (−1/−2) lies 0.49 eV above the valence-band top and 0.37 eV below the conduction-band bottom.", "Counting from the valence-band top, the study from r²SCAN+rVV10's energies, in HSE06's gap of 0.84 eV on r²SCAN's structure, has (+4/+2) at 0.20 eV; (+2/0) at 0.26 eV; (0/−1) at 0.37 eV; (−1/−2) at 0.52 eV. Not all of that study's levels are settled.", "At a charge of −1, with one unpaired electron and 52% of the atoms' spin on one Bi, one Sn and one Te, it has 3 Bi at 3.07 to 3.16 Å and 3 Te at 3.39 to 3.55 Å, where Te had 3 Bi at 3.05 Å, and lies 0.5 Å off the site. At a charge of 0, it has 3 Te at 2.98 to 3.54 Å and 3 Bi at 3.08 to 3.58 Å, where Te had 3 Bi at 3.05 Å, and lies 0.5 Å off the site. At a charge of +4, it has 3 Te at 2.84 to 2.95 Å and 1 Bi at 3.46 Å, where Te had 3 Bi at 3.05 Å (of which 2 Bi are now 3.53 to 5.29 Å away), and lies 1.9 Å off the site.", "At a charge of +2 it can rearrange, but the best such structure that was found misses being stable by 0.01 eV where it comes nearest: it has 3 Te at 2.93 to 3.26 Å and 1 Bi at 3.38 Å, where Te had 3 Bi at 3.05 Å (of which 2 Bi are now 4.05 to 4.13 Å away), and lies 1.1 Å off the site.", "The defect's own relaxation in HSE06 gained 0.04 eV at +4, 0.04 eV at +3, 0.03 eV at +2, 0.03 eV at +1, 0.03 eV at 0, 0.01 eV at −1 and 0.01 eV at −2.", "At a charge of −1 the defect can capture a hole from the valence-band top, which frees 0.49 eV. The atoms then move, by 7.8 amu^½ Å in mass-weighted distance, and give 0.42 eV to phonons. Of that relaxation, 0.04 eV is the correction for the cell's size, mostly for the ions' polarisation beyond it. The motion and its forces are only those within the cell. By the forces that set off that motion, the phonons' mean energy is 6 meV. Any error in HSE06's gap passes into these energies. This hybrid's light, as it's calculated here, wasn't checked against measurement. In r²SCAN+rVV10 a larger supercell with four k-points makes the relaxation energy 70% lower. If the defect's level is nearly degenerate, those four can hide a real Jahn–Teller distortion, and that cell's value may itself be too low. Neither cell's value is known to be right. This capture's own is the first cell's, so it and the distance, Huang–Rhys factor, barrier and emission that go with it can't be trusted. The zero-phonon line doesn't depend on it.", "That near the valence-band top, and at so high a charge, (+4/0) may not lie in the gap at all, given the error of the correction for the cell's size.", "The charge −1 is stable by only 0.01 eV, which is within this method's error, so it may not be stable at all."], "on DD-RSH-CAM": ["Our DFT code then relaxed the perfect cell and seven of the defect's structures in DD-RSH-CAM, on the same lattice but without dispersion forces. The perfect cell's atoms hardly moved. The valence-band top and the gap of 0.70 eV are DD-RSH-CAM's by our DFT code for the crystal's own cell, whose atoms were relaxed likewise, but on a k-mesh and with its symmetry kept. That hardly changed the gap. DD-RSH-CAM's share of exact exchange falls from 100% at short range to 4% at long range, which is the inverse of the crystal's electronic permittivity, and is half way between at 0.4 Å.", "A carrier is widely spread in the hybrid. In so small a cell such a hole's exchange with itself and the size correction tend to make its level too deep, and it may really be shallow. Such an electron's level is less sure. The levels beside a charge of −1 aren't settled. The levels beside a charge of +3 aren't settled.", "A charge of +2, +3 or +4 isn't counted, since its last carriers may belong to the host, and stay near the defect only in so small a cell. But it may be a real state of the defect.", "At each structure's end our DFT code searched for a lower electronic state, with the net spin free. The atoms were held in that search, so it can miss a state that is lower only once they have moved. For the states that count it found none more than 0.03 eV lower.", "With r²SCAN+rVV10, VASP also relaxed the states that are stable or nearly so in a larger supercell, of 95 atoms whose images lie 15.2 Å apart, and corrected them likewise. That changed their energies by +0.11 eV at +4, −0.05 eV at +3, +0.09 eV at +2, +0.06 eV at +1, +0.18 eV at 0, +0.04 eV at −1 and +0.10 eV at −2. In that cell they and the perfect crystal were last relaxed with four k-points in place of one, which by itself changed their energies by up to 0.18 eV, except that a state with a trapped or a widely spread carrier kept one, and takes that change from a state without it. DD-RSH-CAM wasn't run in that cell, and its energies at those charges are given the same changes. A still larger cell might move a level by up to as much again, either way. Any other charge takes the change of the nearest one that was repeated.", "As the Fermi level rises through the gap, the defect's charge seems to go from +4 to +3, then +2, then 0, then −1, then −2. (+4/+3) isn't settled, and came out 0.08 eV above the valence-band top and 0.61 eV below the conduction-band bottom. (+3/+2) isn't settled, and came out 0.15 eV above the valence-band top and 0.55 eV below the conduction-band bottom. (+2/0) isn't settled, and came out 0.16 eV above the valence-band top and 0.54 eV below the conduction-band bottom. It takes more than one electron at once, but there the charge +1 lies 0.05 eV higher, so near that a negative U isn't shown. (0/−1) isn't settled, and came out 0.33 eV above the valence-band top and 0.37 eV below the conduction-band bottom. (−1/−2) isn't settled, and came out 0.39 eV above the valence-band top and 0.31 eV below the conduction-band bottom.", "Counting from the valence-band top, the study from r²SCAN+rVV10's energies, in HSE06's gap of 0.8 eV, has (+4/+2) at 0.20 eV; (+2/0) at 0.26 eV; (0/−1) at 0.37 eV; (−1/−2) at 0.52 eV. That puts (+4/+2) 0.65 eV, (+2/0) 0.58 eV, (0/−1) 0.47 eV and (−1/−2) 0.33 eV below HSE06's conduction-band bottom. Not all of that study's levels are settled.", "At a charge of −2, it has 3 Bi at 3.05 to 3.10 Å and 3 Te at 3.38 to 3.52 Å, where Te had 3 Bi at 3.06 Å, and lies 0.4 Å off the site. At a charge of −1, with one unpaired electron and 49% of the atoms' spin on one Bi, one Sn and one Te, it has 3 Bi at 3.08 to 3.17 Å and 3 Te at 3.36 to 3.51 Å, where Te had 3 Bi at 3.06 Å, and lies 0.5 Å off the site. At a charge of +2, it has 3 Te at 2.94 to 3.22 Å and 1 Bi at 3.39 Å, where Te had 3 Bi at 3.06 Å (of which 2 Bi are now 4.00 to 4.08 Å away), and lies 1.0 Å off the site. At a charge of +3, with one unpaired electron and 37% of the atoms' spin on one Bi and one Sn, it has 3 Te at 2.94 to 3.06 Å, where Te had 3 Bi at 3.06 Å (of which 3 Bi are now 3.68 to 4.17 Å away), and lies 1.2 Å off the site.", "The defect's own relaxation in DD-RSH-CAM gained 0.01 eV at +4, 0.01 eV at +3, 0.01 eV at +2, 0.01 eV at +1, 0.01 eV at 0, 0.00 eV at −1 and 0.00 eV at −2. At a charge of +3 and −1 a carrier has a wide orbital, which in so small a cell gains up to 0.07 eV too much by exchange with itself, so it may be bound that much less.", "The following capture's numbers are only for information, and aren't settled, since its level isn't. At a charge of 0 the defect can capture an electron from the conduction-band bottom, which frees 0.37 eV. The atoms then move, by 7.6 amu^½ Å in mass-weighted distance, and give 0.28 eV to phonons, so the emission peaks at 0.08 eV. Of that relaxation, 0.04 eV is the correction for the cell's size, mostly for the ions' polarisation beyond it. The motion and its forces are only those within the cell. By the forces that set off that motion, the phonons' mean energy is 9 meV, and so the Huang–Rhys factor is 32. That makes the band 0.12 eV wide at half its height in the cold, and 0.29 eV at 300 K. The two states' parabolas cross 0.01 eV up, which is the classical barrier to capture without light. Any error in DD-RSH-CAM's gap passes into these energies.", "That near the valence-band top, and at so high a charge, (+4/+3), (+3/+2) and (+2/0) may not lie in the gap at all, given the error of the correction for the cell's size."]}, "run_times": ["HSE06 single point, with a search for lower states, in our DFT code, 2 runs (50 atoms): 116 to 195 s each on 8 vCPUs (AMD EPYC).", "HSE06 relaxation, with a search for lower states, in our DFT code (50 atoms): 16 s on one H200.", "HSE06 band edges of the host in our DFT code, 2 runs (5 atoms): 8 to 13 s each on 16 vCPUs (AMD EPYC, Intel Xeon).", "HSE06 relaxation of the host's own cell in our DFT code (5 atoms): 56 s on 8 vCPUs (Intel Xeon).", "HSE06 relaxation, with a search for lower states, in our DFT code, 7 runs (50 atoms): 221 to 608 s each on 8 vCPUs (AMD EPYC, Intel Xeon).", "DD-RSH-CAM single point, with a search for lower states, in our DFT code, 2 runs (50 atoms): 228 to 290 s each on 8 vCPUs (AMD EPYC).", "DD-RSH-CAM relaxation, with a search for lower states, in our DFT code, 8 runs (50 atoms): 136 to 618 s each on 8 vCPUs (AMD EPYC, Intel Xeon).", "DD-RSH-CAM band edges of the host in our DFT code (5 atoms): 8 s on 16 vCPUs (AMD EPYC).", "DD-RSH-CAM relaxation of the host's own cell in our DFT code (5 atoms): 15 s on 8 vCPUs (AMD EPYC).", "HSE06 single point of a reference in our DFT code, 2 runs (2 to 3 atoms): 12 to 22 s each on 8 vCPUs (AMD EPYC).", "r²SCAN+rVV10 single point, with a search for lower states, in our DFT code, 6 runs (50 atoms): 40 to 236 s each on 8 vCPUs (AMD EPYC, Intel Xeon).", "r²SCAN+rVV10 single point of a reference in our DFT code, 2 runs (2 to 3 atoms): 3 to 5 s each on 8 vCPUs (AMD EPYC)."]}